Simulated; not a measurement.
{"formula": "CeAgP4O12", "space_group": "P2_1/c", "property": "electric field gradients and quadrupole couplings", "method": {"name": "r²SCAN+U (U = 1 eV on Ce)", "program": "dft", "known_error": "In our tests on 74 crystals, none a known magnet or with a U, 83 quadrupole couplings lay typically 10% from the measured ones, but small ones can be far off, and in four salts with nearly degenerate d orbitals Fe's Mössbauer splittings were mostly 1.6 to 3 times too large."}, "notes": ["The gradients are for atoms at rest. Vzz is the tensor's principal value of largest size. A coupling is the size of eQVzz/h, for the isotope's tabulated quadrupole moment Q (Stone, IAEA, INDC(NDS)-0833, 2021). A site's number counts its element's sites in the structure's order.", "Spin–orbit coupling is left out, which can move the gradients at and beside Ce. In our tests it moved some heavy elements' by next to nothing, and Bi's in Bi₂Se₃ by over half.", "The gradients are those of the magnetic state, whose order, uneven filling of the orbitals or slight distortion can give a site a gradient or an asymmetry that the structure's symmetry forbids. Where it makes a site's atoms differ, the largest is given. An NQR line leaves out the hyperfine field of that order, which would split it.", "The remaining notes are on the crystal's structure and ground state.", "In our tests on UO₂, CeO₂ and CeF₃, the gap in r²SCAN+U was about 1 to 3 eV too narrow (against the measured gaps in Chen and Kaltsoyannis, J. Phys. Chem. C 126, 11426, 2022; Lukens et al., Chemical Science, 2023; and Itoh et al., Journal of Luminescence, 2009).", "r²SCAN+U can choose the wrong magnetic order, or give one to a crystal that really has none."], "caution": "Some of these results are doubtful; see the notes after them.", "structure": {"cell": {"a": 7.295, "b": 13.208, "c": 12.349, "beta": 125.54}, "sites": [["Ag", "4e", 0.0641, 0.2256, 0.0668], ["Ce", "4e", 0.4608, 0.2155, 0.9757], ["P", "4e", 0.0069, 0.5985, 0.2553], ["P", "4e", 0.1184, 0.6142, 0.7371], ["P", "4e", 0.3396, 0.627, 0.1947], ["P", "4e", 0.4298, 0.0882, 0.6977], ["O", "4e", 0.0788, 0.5144, 0.7926], ["O", "4e", 0.0881, 0.1426, 0.8957], ["O", "4e", 0.0964, 0.6213, 0.1667], ["O", "4e", 0.1913, 0.6033, 0.4007], ["O", "4e", 0.1953, 0.1642, 0.2949], ["O", "4e", 0.2153, 0.6901, 0.8458], ["O", "4e", 0.3015, 0.579, 0.7128], ["O", "4e", 0.323, 0.71, 0.1074], ["O", "4e", 0.347, 0.1595, 0.5843], ["O", "4e", 0.3521, 0.5227, 0.1335], ["O", "4e", 0.3623, 0.1066, 0.7891], ["O", "4e", 0.481, 0.1311, 0.1597]], "relaxed_in": "r²SCAN+U (U = 1 eV on Ce)", "starting_structure": "a calculated one from the Materials Project"}, "values": {"sites": {"Ag": {"Vzz_1e21_V_per_m2": 4.13, "asymmetry": 0.32}, "Ce": {"Vzz_1e21_V_per_m2": null}, "P1": {"Vzz_1e21_V_per_m2": -6.89, "asymmetry": 0.49}, "P2": {"Vzz_1e21_V_per_m2": -6.91, "asymmetry": 0.69}, "P3": {"Vzz_1e21_V_per_m2": -7.16, "asymmetry": 0.61}, "P4": {"Vzz_1e21_V_per_m2": -6.9, "asymmetry": 0.59}, "O1": {"Vzz_1e21_V_per_m2": 14.0, "asymmetry": 0.36, "Vzz_axis": "at 21° to its shortest bond (to P)", "isotope": "17O", "quadrupole_coupling_size_MHz": 8.7, "highest_NQR_line_MHz": 2.55}, "O2": {"Vzz_1e21_V_per_m2": 8.44, "asymmetry": 0.33, "Vzz_axis": "towards a neighbouring P", "isotope": "17O", "quadrupole_coupling_size_MHz": 5.22, "highest_NQR_line_MHz": 1.54}, "O3": {"Vzz_1e21_V_per_m2": 13.8, "asymmetry": 0.32, "Vzz_axis": "at 22° to its shortest bond (to P)", "isotope": "17O", "quadrupole_coupling_size_MHz": 8.54, "highest_NQR_line_MHz": 2.51}, "O4": {"Vzz_1e21_V_per_m2": 8.19, "asymmetry": 0.19, "Vzz_axis": "towards a neighbouring P", "isotope": "17O", "quadrupole_coupling_size_MHz": 5.07, "highest_NQR_line_MHz": 1.51}, "O5": {"Vzz_1e21_V_per_m2": 8.45, "asymmetry": 0.28, "Vzz_axis": "towards a neighbouring P", "isotope": "17O", "quadrupole_coupling_size_MHz": 5.23, "highest_NQR_line_MHz": 1.55}, "O6": {"Vzz_1e21_V_per_m2": 8.4, "asymmetry": 0.16, "Vzz_axis": "towards a neighbouring P", "isotope": "17O", "quadrupole_coupling_size_MHz": 5.2, "highest_NQR_line_MHz": 1.55}, "O7": {"Vzz_1e21_V_per_m2": 13.5, "asymmetry": 0.36, "Vzz_axis": "at 23° to its shortest bond (to P)", "isotope": "17O", "quadrupole_coupling_size_MHz": 8.35, "highest_NQR_line_MHz": 2.44}, "O8": {"Vzz_1e21_V_per_m2": 8.56, "asymmetry": 0.31, "Vzz_axis": "towards a neighbouring P", "isotope": "17O", "quadrupole_coupling_size_MHz": 5.3, "highest_NQR_line_MHz": 1.56}, "O9": {"Vzz_1e21_V_per_m2": 8.53, "asymmetry": 0.32, "Vzz_axis": "towards a neighbouring P", "isotope": "17O", "quadrupole_coupling_size_MHz": 5.28, "highest_NQR_line_MHz": 1.55}, "O10": {"Vzz_1e21_V_per_m2": 13.5, "asymmetry": 0.36, "Vzz_axis": "at 24° to its shortest bond (to P)", "isotope": "17O", "quadrupole_coupling_size_MHz": 8.33, "highest_NQR_line_MHz": 2.44}, "O11": {"Vzz_1e21_V_per_m2": 8.41, "asymmetry": 0.04, "Vzz_axis": "towards a neighbouring P", "isotope": "17O", "quadrupole_coupling_size_MHz": 5.2, "highest_NQR_line_MHz": 1.56}, "O12": {"Vzz_1e21_V_per_m2": 8.04, "asymmetry": 0.21, "Vzz_axis": "towards a neighbouring P", "isotope": "17O", "quadrupole_coupling_size_MHz": 4.98, "highest_NQR_line_MHz": 1.48}}}, "ground_state": {"method": "r²SCAN+U", "program": "dft", "energy_above_hull_meV_per_atom": 0, "magnetic_order": "ferromagnetic", "kind_of_order_is_decided_in_this_method": false}, "notes_on_the_results": {"notes": ["In 10²¹ V/m², Vzz comes out as +7.93 (asymmetry 0.86) at Ce. That isn't given as a value, since the f shell may be partly filled, and this calculation can't be relied on for which of its orbitals are filled.", "By Löwdin's projections, O1's p orbital along the axis of Vzz holds 1.48 electrons, and the two across it 1.81 each on average; O3's p orbital along the axis of Vzz holds 1.48 electrons, and the two across it 1.81 each on average; O7's p orbital along the axis of Vzz holds 1.48 electrons, and the two across it 1.81 each on average. These counts move charge from anions to cations, so they compare only between sites with like neighbours, and to about 0.03 electron. In our tests such counts followed large changes of a gradient, but not always those of about 10%.", "Where the asymmetry is near 1, Vzz's sign and axis say little.", "The remaining notes are on the crystal's structure and ground state.", "The magnetic order is undecided, since the lowest states are too close to rank with confidence.", "The electrons with a U may settle in several states, and this is the lowest that a search found in this cell."]}, "run_times": {"this_property": ["r²SCAN+U single point with electric field gradients (72 atoms, 40 k-points, spin-polarised): 4.0 min on 16 vCPUs (AMD EPYC).", "r²SCAN+U single point (72 atoms, 40 k-points, spin-polarised): 5.0 min on 16 vCPUs (AMD EPYC).", "Together these used 2.4 vCPU-hours."]}}